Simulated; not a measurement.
{"formula": "Mg2GaTaN4", "space_group": "Pmn2_1", "property": "orbital make-up of the electronic states", "method": {"name": "r²SCAN, with Löwdin's projections of the states", "program": "our DFT code", "known_error": "In our tests on 61 crystals, our DFT code and VASP agreed within 0.05 eV on a centre and 1 point on a share nine times in ten, but another choice of orbitals often changes a share by 10 to 60% of itself, and typically moves a centre by 0.1 eV, or by 0.3 for an early metal's d and 0.7 for a metal's p."}, "notes": ["Our DFT code projects the states on free atoms' orbitals, made orthogonal by Löwdin's method, and our own script averages over energy, so counts and shares are approximate.", "A shell's centre is the mean energy of the middle 80% of its filled states, over all its element's atoms, and its marks are the means around their 10% and 90% points. Its count includes its share of the bonds, so a formally empty shell has one too.", "What a shell has below the lowest energy that is counted, as in the 2s bands of N, O and F, is left out, so its count can be short.", "Energies are from the valence-band top, and states are counted down to −12 eV, or −17 for Ga 4s. A shell may have gaps between its marks, so its centre is a mean and needn't be a level. Weight in a distant band can pull a mark far out, and the centre too.", "The shares of the highest filled and the lowest empty state are means over any states that are degenerate with them. Those within 0.3 eV can differ, since a flatter band nearby can outweigh that state.", "The rest of the states lies in shells that aren't named, such as most elements' outer s, or in no orbital, as between the atoms. At the lowest empty state it is so large that the named shells are a poor description. Most metals' empty p shells aren't projected on, so their neighbours' counts and shares take in part of that weight.", "These states are calculated without spin–orbit coupling, which would split Ta 5d.", "The remaining notes are on the crystal's structure and ground state.", "The gap in r²SCAN is typically 20 to 30% too narrow, by our tests."], "values": {"filled_shells": {"Ga 4s": {"electrons_per_atom": 0.8, "centre_eV": -7.82, "lower_mark_eV": -14.1, "upper_mark_eV": -3.8}, "Ga 4p": {"electrons_per_atom": 1.0, "centre_eV": -3.01, "lower_mark_eV": -4.1, "upper_mark_eV": -1.3}, "Ta 5d": {"electrons_per_atom": 2.8, "centre_eV": -2.71, "lower_mark_eV": -4.5, "upper_mark_eV": -1.1}, "N 2p": {"electrons_per_atom": 4.5, "centre_eV": -1.85, "lower_mark_eV": -4.2, "upper_mark_eV": -0.4}}, "shares_within_0.3_eV_of_the_valence_band_top_percent": {"N 2p": 94, "Ta 5d": 1, "the rest": 4}, "shares_within_0.3_eV_of_the_conduction_band_bottom_percent": {"Ta 5d": 34, "Ga 4s": 12, "N 2p": 10, "Ga 4p": 5, "the rest": 39}, "shares_of_the_highest_filled_state_percent": {"N 2p": 97, "the rest": 3}, "shares_of_the_lowest_empty_state_percent": {"Ta 5d": 29, "Ga 4s": 13, "N 2p": 9, "Ga 4p": 2, "the rest": 47}}, "structure": {"cell": {"a": 6.621, "b": 5.839, "c": 5.23}, "sites": [["Mg", "4b", 0.2497, 0.1668, 0], ["Ga", "2a", 0, 0.3329, 0.4935], ["Ta", "2a", 0, 0.6603, 0.9943], ["N", "2a", 0, 0.3493, 0.1199], ["N", "2a", 0, 0.6479, 0.6251], ["N", "4b", 0.2484, 0.8201, 0.096]], "relaxed_in": "r²SCAN", "starting_structure": "a calculated one from the Alexandria database"}, "ground_state": {"method": "r²SCAN", "program": "our DFT code", "energy_above_hull_meV_per_atom": 62, "magnetic_order": "none"}, "run_times": {"this_property": ["Our DFT code, r²SCAN single point with density of states (16 atoms, 100 k-points, 990-point k-mesh for the density of states): 39 s on 16 vCPUs (AMD EPYC)."]}}